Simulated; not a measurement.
{"formula": "Hf3Si", "space_group": "Pm-3m", "property": "surface energy and work function", "of": {"face": "(1 1 0)", "termination": "half a plane of Hf, with HfSi at 1.50 Å beneath it as cut"}, "method": {"name": "r²SCAN on a slab", "program": "dft", "known_error": "In our r²SCAN tests, work functions were 0.2 eV too low on average and up to 0.7 (37 faces of 16 crystals), and five elements' mean surface energies within 21% of measurement; compounds' are untested."}, "notes": ["The surface stress is rough: in our test on one face of a metal, it went from 0.8 to 1.9 N/m with the mesh and the thickness.", "The cut leaves half of one plane on each side, and a face that ends in a whole plane can have very different values.", "The cut breaks 31.3 Hf–Hf (3.01 Å) and 23.5 Hf–Si (3.01 Å) bonds per nm², for the two new faces together.", "The slab is bare and stoichiometric. A learned potential (PET-OMat) chose its cut and starting positions, from which r²SCAN relaxed it. A reconstruction may have been missed, and no other thickness was tried.", "The values leave out spin–orbit coupling."], "caution": "The crystal's structure or ground state is in some doubt; see the notes after the results.", "structure": {"cell": {"a": 4.253}, "sites": [["Hf", "3c", 0, 0.5, 0.5], ["Si", "1a", 0, 0, 0]], "relaxed_in": "r²SCAN", "starting_structure": "a guess, made by putting other elements into a known structure and scaling its cell", "slab": {"atoms": 20, "thickness_A": 15.0, "surface_cell": {"a": 4.25, "b": 6.01, "gamma": 90.0}}}, "values": {"surface_energy_J_per_m2": 1.97, "work_function_eV": 3.29, "tensile_surface_stress_averaged_over_directions_N_per_m": 2.7, "outer_atoms_move_out_from_slab_middle_A": {"Hf": -0.37}}, "ground_state": {"method": "r²SCAN", "program": "dft", "energy_above_hull_meV_per_atom": 307, "magnetic_order": "none"}, "notes_on_the_results": {"notes": ["Another cut of this face gives 2.0 J/m², as the mean of its two sides.", "Another cut of this face gives 1.9 J/m².", "The remaining notes are on the crystal's structure and ground state.", "Another structure of this formula, one built by analogy with a form of Hf₃Ge, in space group P4_2/n, lies 268 meV per atom below the crystal."]}, "run_times": {"this_property": ["The learned potential PET-OMat, first guess at the structure, which DFT may not use (4 atoms): 7 s on 4 vCPUs (AMD EPYC).", "The learned potential PET-OMat, screening and relaxations of candidate slabs, 3 runs (at most 112 atoms): from 30 s (1 face) to 2.3 min (8 faces) on 16 vCPUs, summing to 3.5 min.", "r²SCAN relaxation in a fixed cell, 5 runs (cell with vacuum): from 18 s (24 atoms, 36 k-points, 4 steps) to 72 s (40 atoms, 30 k-points, 5 steps) on 16 vCPUs (AMD EPYC), summing to 3.6 min.", "r²SCAN single point, 4 runs (cell with vacuum): from 16 s (24 atoms, 81 k-points) to 60 s (40 atoms, 63 k-points) on 16 vCPUs (AMD EPYC), summing to 2.5 min.", "r²SCAN single point, 5 runs: from 14 s (4 atoms, 2,704 k-points) to 99 s (16 atoms, 169 k-points, cell with vacuum) on 4 vCPUs (AMD EPYC), summing to 4.0 min.", "Together these used 2.8 vCPU-hours.", "These runs were for 5 cuts of its faces together."]}}